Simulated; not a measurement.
{"material": "amorphous ZrO₂ on InAs", "family": "amorphous insulators on silicon, germanium and other cubic channels", "design": {"channel": "InAs", "host": "Zr", "guest": "Zr", "share": 0.1, "nitrogen": 0}, "what": "one periodic stack of amorphous ZrO₂ and InAs(001), with two interfaces", "formula": "In48Zr50As40O112", "method": "A stack is periodic, with two abrupt interfaces on InAs(001), and has no native oxide, interlayer, hydrogen or fixed charge. Both of the channel's faces end in In. The insulator has just enough extra anions to take the electrons of the faces' cut bonds. The insulator was melted and quenched between the faces by the learned potential PET-MAD, with every mass set to 25 u, under restraints that keep the channel whole, its back bonds free of anions, the anions apart and the film unpolarised. Then r²SCAN relaxed it for up to about eight steps at one k-point, with the channel's inner planes held, and lined up the two sides by the potentials at their atoms. The insulator's edges are medians over 6 cells of the glass alone, which PET-MAD quenched and r²SCAN relaxed. They are from PBE0 with 1/ε∞ of exact exchange, in one snapshot of PET-MAD's zero-point and 300 K vibrations. The channel's edges are HSE06's at r²SCAN's lattice, with the valence edge raised as spin–orbit coupling raises r²SCAN's. The code is our DFT code, but for the channel's lattice and spin–orbit shift and the glass's ε∞, which are VASP's.", "check_against_measurements": {"summary": "This method failed its check, against internal photoemission from one group on 12 channels and photoemission from seven groups on silicon. Between channels, a change in the insulator's conduction edge over the channel's valence edge was 0.68 eV off (root mean square), where 0.5 was allowed and predicting no change gives 0.70. A change of insulator was 0.69 eV off for electrons, against 0.64, and 0.87 for holes, against 0.92. Without silica, both were about twice as far off as predicting no change. Against internal photoemission, the conduction edges of insulators other than silica lay 0.5 eV too low on silicon, on average, and 0.5 eV too high on germanium. Barriers for holes were 0.7 eV too high on average, and Al₂O₃'s and HfO₂'s on silicon 0.9 to 2.3 eV too high. Nine of the alloy channels weren't compared, SiGe among them. The channel's gap, which the barrier for electrons subtracts, is unchecked, as are the density, the permittivity and the bonds.", "properties": {}}, "caveats": ["The potential feels no long-range field, and it sets where the ions near the interface end up, and so the interface's dipole. Melting eight pairs again in r²SCAN moved their mean barriers by up to 0.7 eV, and the standard errors leave that out.", "A stack has a gap if r²SCAN gives it over 0.3 eV at its one k-point. The others are averaged in, and the mean is unsound if they are the majority.", "By our own rule, a cell is partly crystallised if its cations' strongest Bragg peak is over half a perfect crystal's. Glassy ones have 0.15 to 0.4 of it, and some lie between.", "The hybrid's gaps of these glasses can miss those of real films by about 2 eV either way. Silica's is 9.9 eV against a measured 8.9 (Afanas'ev and Stesmans, 2000)."], "this_stack": {"electron_barrier_ev": 3.152, "hole_barrier_ev": 2.059, "r2scan_gap_at_one_k_point_ev": 1.212}, "mean_of_all_stacks": {"electron_barrier_ev": 2.858, "hole_barrier_ev": 2.354, "percent_with_a_gap": 100.0}, "partly_crystallised": false, "strongest_bragg_peak_of_the_cations": 0.232, "mean_atom_of_the_channel_faces": {"bonds_to_insulator_anions": 2.375, "bonds_to_insulator_cations": 0.0, "bonds_along_the_face": 0.0, "share_with_under_four_bonds": 0.062}, "largest_force_left_ev_angstrom": 0.126, "quench_ps": 13.8, "structure_from_learned_potential": {"lattice_angstrom": [[12.219, 0.0, 0.0], [0.0, 12.219, 0.0], [0.0, 0.0, 33.597]], "sites_fractional": [["In", 0.9556, 0.9933, 0.4581], ["In", 0.2805, 0.2869, 0.4529], ["In", 0.043, 0.5328, 0.465], ["In", 0.2452, 0.7493, 0.4317], ["In", 0.525, 0.0021, 0.4642], ["In", 0.7305, 0.2281, 0.4612], ["In", 0.527, 0.5201, 0.462], ["In", 0.7592, 0.764, 0.4398], ["As", 0.1281, 0.3886, 0.4123], ["As", 0.3949, 0.1345, 0.4135], ["As", 0.1156, 0.9031, 0.4103], ["As", 0.3994, 0.6261, 0.4052], ["As", 0.6311, 0.3781, 0.4142], ["As", 0.8736, 0.1391, 0.4098], ["As", 0.6201, 0.8907, 0.4043], ["As", 0.899, 0.6262, 0.4109], ["In", 0.0078, 0.2589, 0.3646], ["In", 0.2634, 0.0185, 0.3654], ["In", 0.0055, 0.7574, 0.3629], ["In", 0.256, 0.5044, 0.3637], ["In", 0.5065, 0.256, 0.3642], ["In", 0.756, 0.0091, 0.3623], ["In", 0.508, 0.7583, 0.3601], ["In", 0.7593, 0.5028, 0.3662], ["As", 0.125, 0.125, 0.3182], ["As", 0.375, 0.375, 0.3182], ["As", 0.125, 0.625, 0.3182], ["As", 0.375, 0.875, 0.3182], ["As", 0.625, 0.125, 0.3182], ["As", 0.875, 0.375, 0.3182], ["As", 0.625, 0.625, 0.3182], ["As", 0.875, 0.875, 0.3182], ["In", 0.0, 0.0, 0.2728], ["In", 0.25, 0.25, 0.2728], ["In", 0.0, 0.5, 0.2728], ["In", 0.25, 0.75, 0.2728], ["In", 0.5, 0.0, 0.2728], ["In", 0.75, 0.25, 0.2728], ["In", 0.5, 0.5, 0.2728], ["In", 0.75, 0.75, 0.2728], ["As", 0.125, 0.375, 0.2273], ["As", 0.375, 0.125, 0.2273], ["As", 0.125, 0.875, 0.2273], ["As", 0.375, 0.625, 0.2273], ["As", 0.625, 0.375, 0.2273], ["As", 0.875, 0.125, 0.2273], ["As", 0.625, 0.875, 0.2273], ["As", 0.875, 0.625, 0.2273], ["In", 0.0, 0.25, 0.1818], ["In", 0.25, 0.0, 0.1818], ["In", 0.0, 0.75, 0.1818], ["In", 0.25, 0.5, 0.1818], ["In", 0.5, 0.25, 0.1818], ["In", 0.75, 0.0, 0.1818], ["In", 0.5, 0.75, 0.1818], ["In", 0.75, 0.5, 0.1818], ["As", 0.125, 0.125, 0.1364], ["As", 0.375, 0.375, 0.1364], ["As", 0.125, 0.625, 0.1364], ["As", 0.375, 0.875, 0.1364], ["As", 0.625, 0.125, 0.1364], ["As", 0.875, 0.375, 0.1364], ["As", 0.625, 0.625, 0.1364], ["As", 0.875, 0.875, 0.1364], ["In", 0.0066, 0.9908, 0.0914], ["In", 0.2607, 0.2401, 0.0917], ["In", 0.0011, 0.5007, 0.0899], ["In", 0.2423, 0.7563, 0.0882], ["In", 0.5006, 0.0003, 0.0902], ["In", 0.7483, 0.2537, 0.0904], ["In", 0.5027, 0.5016, 0.0912], ["In", 0.7532, 0.7439, 0.09], ["As", 0.1361, 0.3709, 0.049], ["As", 0.3838, 0.1259, 0.0415], ["As", 0.1259, 0.8867, 0.038], ["As", 0.3783, 0.6293, 0.0454], ["As", 0.6308, 0.3858, 0.0443], ["As", 0.8714, 0.1113, 0.0488], ["As", 0.6273, 0.8717, 0.0456], ["As", 0.8833, 0.627, 0.0404], ["In", 0.0242, 0.2175, 0.0126], ["In", 0.2484, 0.026, 0.9881], ["In", 0.0009, 0.7579, 0.9916], ["In", 0.297, 0.4621, 0.0074], ["In", 0.5199, 0.2498, 0.9971], ["In", 0.7747, 0.9741, 0.998], ["In", 0.4657, 0.7875, 0.0012], ["In", 0.7412, 0.5209, 0.9948], ["O", 0.5941, 0.359, 0.763], ["O", 0.6737, 0.2039, 0.97], ["O", 0.3571, 0.4841, 0.5618], ["Zr", 0.9417, 0.902, 0.6671], ["Zr", 0.6065, 0.7902, 0.7786], ["Zr", 0.1562, 0.0134, 0.8752], ["O", 0.3044, 0.4367, 0.6833], ["O", 0.0021, 0.7364, 0.7804], ["O", 0.7053, 0.6129, 0.5527], ["O", 0.722, 0.69, 0.7309], ["Zr", 0.6893, 0.1171, 0.6226], ["Zr", 0.3559, 0.7063, 0.7786], ["O", 0.4527, 0.2479, 0.5473], ["Zr", 0.8983, 0.1935, 0.5497], ["O", 0.9125, 0.059, 0.5148], ["O", 0.7475, 0.0878, 0.567], ["O", 0.7423, 0.8839, 0.8903], ["O", 0.4496, 0.3977, 0.6221], ["O", 0.7633, 0.7681, 0.8], ["O", 0.2536, 0.2986, 0.6203], ["Zr", 0.8157, 0.7004, 0.5931], ["O", 0.7482, 0.2536, 0.6537], ["O", 0.118, 0.6058, 0.7124], ["Zr", 0.4135, 0.2513, 0.6503], ["Zr", 0.0352, 0.0248, 0.7725], ["Zr", 0.5713, 0.2988, 0.8225], ["O", 0.0839, 0.67, 0.9494], ["O", 0.0891, 0.9229, 0.7302], ["Zr", 0.7983, 0.907, 0.8322], ["O", 0.8163, 0.8999, 0.7121], ["O", 0.8633, 0.0476, 0.8591], ["O", 0.6967, 0.4415, 0.6862], ["Zr", 0.9564, 0.4681, 0.8594], ["O", 0.6542, 0.6555, 0.472], ["Zr", 0.2672, 0.4484, 0.8168], ["O", 0.9713, 0.764, 0.7018], ["Zr", 0.3885, 0.1442, 0.8982], ["O", 0.2805, 0.2599, 0.9192], ["O", 0.3128, 0.6323, 0.633], ["O", 0.8495, 0.2893, 0.726], ["O", 0.5138, 0.6743, 0.8036], ["O", 0.2447, 0.4737, 0.9499], ["O", 0.6351, 0.9793, 0.6434], ["Zr", 0.6775, 0.2902, 0.7172], ["Zr", 0.9198, 0.1977, 0.6738], ["O", 0.9071, 0.3821, 0.81], ["O", 0.3358, 0.8824, 0.6445], ["O", 0.8713, 0.8532, 0.9649], ["O", 0.3621, 0.4367, 0.475], ["O", 0.6707, 0.0802, 0.4842], ["Zr", 0.7578, 0.4567, 0.5343], ["Zr", 0.3019, 0.55, 0.51], ["O", 0.2033, 0.7586, 0.7911], ["O", 0.1224, 0.4649, 0.606], ["O", 0.7186, 0.1948, 0.891], ["Zr", 0.4707, 0.9791, 0.8269], ["Zr", 0.3817, 0.4024, 0.915], ["O", 0.1421, 0.498, 0.52], ["O", 0.5425, 0.7064, 0.6589], ["Zr", 0.317, 0.1976, 0.795], ["O", 0.9576, 0.6515, 0.5728], ["O", 0.4257, 0.3805, 0.9746], ["O", 0.3115, 0.6747, 0.9077], ["O", 0.087, 0.9438, 0.6443], ["O", 0.864, 0.4507, 0.5806], ["O", 0.9419, 0.3564, 0.6473], ["Zr", 0.1666, 0.579, 0.9123], ["Zr", 0.0807, 0.2974, 0.6127], ["O", 0.7377, 0.4212, 0.9421], ["Zr", 0.3384, 0.1314, 0.5378], ["O", 0.4934, 0.7694, 0.9384], ["O", 0.0544, 0.9717, 0.92], ["O", 0.6465, 0.417, 0.8519], ["O", 0.4619, 0.2857, 0.8766], ["O", 0.4139, 0.3651, 0.799], ["O", 0.6302, 0.9296, 0.8137], ["O", 0.4509, 0.6462, 0.5102], ["O", 0.3033, 0.7402, 0.7201], ["O", 0.7945, 0.2915, 0.5155], ["O", 0.937, 0.8352, 0.8613], ["Zr", 0.6347, 0.082, 0.9264], ["Zr", 0.0778, 0.7737, 0.8374], ["O", 0.624, 0.6823, 0.8779], ["Zr", 0.4427, 0.4142, 0.7374], ["O", 0.9661, 0.1737, 0.7997], ["Zr", 0.2342, 0.0054, 0.6373], ["O", 0.3155, 0.0656, 0.8456], ["O", 0.6574, 0.129, 0.7148], ["O", 0.5324, 0.1762, 0.6227], ["O", 0.8191, 0.0712, 0.9431], ["Zr", 0.111, 0.2711, 0.9236], ["O", 0.864, 0.8258, 0.626], ["O", 0.9112, 0.5009, 0.5068], ["O", 0.01, 0.1424, 0.725], ["O", 0.6994, 0.6383, 0.9514], ["O", 0.1226, 0.4368, 0.7841], ["O", 0.71, 0.2169, 0.8092], ["O", 0.2377, 0.2061, 0.503], ["O", 0.5816, 0.8696, 0.728], ["Zr", 0.6799, 0.5242, 0.8946], ["Zr", 0.6753, 0.9744, 0.6998], ["O", 0.4832, 0.1393, 0.9475], ["O", 0.0977, 0.9566, 0.8225], ["O", 0.4965, 0.5211, 0.8994], ["O", 0.7595, 0.5928, 0.6371], ["O", 0.3332, 0.6133, 0.8292], ["O", 0.2994, 0.287, 0.7402], ["O", 0.232, 0.288, 0.8291], ["O", 0.4067, 0.0197, 0.506], ["Zr", 0.3298, 0.8383, 0.9162], ["O", 0.593, 0.445, 0.5147], ["Zr", 0.6553, 0.7812, 0.9269], ["O", 0.0728, 0.6127, 0.8584], ["O", 0.0877, 0.3351, 0.7163], ["O", 0.669, 0.3878, 0.5861], ["Zr", 0.8404, 0.2083, 0.8422], ["O", 0.4302, 0.8373, 0.8677], ["O", 0.5257, 0.0459, 0.8805], ["O", 0.0246, 0.3083, 0.5553], ["O", 0.5038, 0.3016, 0.6964], ["O", 0.2841, 0.0132, 0.9204], ["O", 0.961, 0.2783, 0.9586], ["O", 0.5129, 0.5515, 0.7187], ["O", 0.8894, 0.3191, 0.8843], ["O", 0.302, 0.1266, 0.6741], ["O", 0.2584, 0.0654, 0.5845], ["O", 0.0896, 0.1789, 0.6567], ["Zr", 0.292, 0.472, 0.6223], ["Zr", 0.9786, 0.3054, 0.7646], ["Zr", 0.0151, 0.5031, 0.559], ["Zr", 0.3847, 0.7403, 0.6661], ["O", 0.2751, 0.4666, 0.8762], ["Zr", 0.1218, 0.7584, 0.7356], ["O", 0.0905, 0.1664, 0.8825], ["O", 0.3165, 0.5258, 0.7601], ["O", 0.7354, 0.8193, 0.5558], ["Zr", 0.9004, 0.948, 0.9132], ["Zr", 0.7832, 0.4158, 0.6338], ["O", 0.8339, 0.5528, 0.8762], ["O", 0.1905, 0.8391, 0.8783], ["Zr", 0.1793, 0.1917, 0.7113], ["Zr", 0.8045, 0.2673, 0.9367], ["O", 0.1442, 0.1606, 0.9735], ["O", 0.1952, 0.1118, 0.7647], ["Zr", 0.1851, 0.4708, 0.7259], ["O", 0.4315, 0.861, 0.7864], ["O", 0.8921, 0.9362, 0.7818], ["O", 0.8395, 0.0552, 0.6625], ["Zr", 0.5063, 0.3866, 0.5647], ["O", 0.3321, 0.8717, 0.9768], ["O", 0.4763, 0.1409, 0.8034], ["O", 0.9319, 0.1799, 0.606], ["O", 0.6033, 0.8771, 0.5029], ["Zr", 0.6443, 0.6069, 0.6883], ["Zr", 0.7469, 0.961, 0.523], ["O", 0.0697, 0.4296, 0.9023], ["Zr", 0.4529, 0.6605, 0.8682], ["O", 0.1894, 0.6424, 0.4729], ["Zr", 0.6042, 0.7196, 0.5223], ["Zr", 0.8631, 0.7785, 0.7492], ["O", 0.6406, 0.9377, 0.9567], ["O", 0.8348, 0.8826, 0.4775]]}, "structure_after_r2scan": {"lattice_angstrom": [[12.219, 0.0, 0.0], [0.0, 12.219, 0.0], [0.0, 0.0, 33.597]], "sites_fractional": [["In", 0.9498, 0.9829, 0.4596], ["In", 0.273, 0.2797, 0.453], ["In", 0.0332, 0.527, 0.4665], ["In", 0.2433, 0.7448, 0.4343], ["In", 0.5173, 0.9931, 0.4651], ["In", 0.7236, 0.2173, 0.461], ["In", 0.5171, 0.5112, 0.4623], ["In", 0.7519, 0.7557, 0.4404], ["As", 0.1216, 0.3849, 0.413], ["As", 0.392, 0.1311, 0.414], ["As", 0.1141, 0.8979, 0.4119], ["As", 0.3951, 0.6223, 0.4057], ["As", 0.628, 0.3725, 0.4147], ["As", 0.8718, 0.1316, 0.4108], ["As", 0.6162, 0.8858, 0.4049], ["As", 0.8949, 0.6222, 0.4113], ["In", 0.0037, 0.2547, 0.3652], ["In", 0.2606, 0.0151, 0.366], ["In", 0.0033, 0.7548, 0.3637], ["In", 0.2509, 0.4999, 0.3645], ["In", 0.5039, 0.2534, 0.3646], ["In", 0.7524, 0.0053, 0.3631], ["In", 0.5044, 0.7547, 0.3604], ["In", 0.7554, 0.4989, 0.3668], ["As", 0.125, 0.125, 0.3182], ["As", 0.375, 0.375, 0.3182], ["As", 0.125, 0.625, 0.3182], ["As", 0.375, 0.875, 0.3182], ["As", 0.625, 0.125, 0.3182], ["As", 0.875, 0.375, 0.3182], ["As", 0.625, 0.625, 0.3182], ["As", 0.875, 0.875, 0.3182], ["In", 0.0, 0.0, 0.2728], ["In", 0.25, 0.25, 0.2728], ["In", 0.0, 0.5, 0.2728], ["In", 0.25, 0.75, 0.2728], ["In", 0.5, 0.0, 0.2728], ["In", 0.75, 0.25, 0.2728], ["In", 0.5, 0.5, 0.2728], ["In", 0.75, 0.75, 0.2728], ["As", 0.125, 0.375, 0.2273], ["As", 0.375, 0.125, 0.2273], ["As", 0.125, 0.875, 0.2273], ["As", 0.375, 0.625, 0.2273], ["As", 0.625, 0.375, 0.2273], ["As", 0.875, 0.125, 0.2273], ["As", 0.625, 0.875, 0.2273], ["As", 0.875, 0.625, 0.2273], ["In", 0.0, 0.25, 0.1818], ["In", 0.25, 0.0, 0.1818], ["In", 0.0, 0.75, 0.1818], ["In", 0.25, 0.5, 0.1818], ["In", 0.5, 0.25, 0.1818], ["In", 0.75, 0.0, 0.1818], ["In", 0.5, 0.75, 0.1818], ["In", 0.75, 0.5, 0.1818], ["As", 0.125, 0.125, 0.1364], ["As", 0.375, 0.375, 0.1364], ["As", 0.125, 0.625, 0.1364], ["As", 0.375, 0.875, 0.1364], ["As", 0.625, 0.125, 0.1364], ["As", 0.875, 0.375, 0.1364], ["As", 0.625, 0.625, 0.1364], ["As", 0.875, 0.875, 0.1364], ["In", 0.0038, 0.9925, 0.091], ["In", 0.2574, 0.2417, 0.0912], ["In", 0.9997, 0.5007, 0.0898], ["In", 0.242, 0.7548, 0.088], ["In", 0.4981, 0.0015, 0.0902], ["In", 0.7474, 0.2533, 0.0903], ["In", 0.5026, 0.5006, 0.0911], ["In", 0.7525, 0.7432, 0.0896], ["As", 0.1286, 0.3678, 0.0482], ["As", 0.3722, 0.1175, 0.0416], ["As", 0.1195, 0.8801, 0.0385], ["As", 0.374, 0.6235, 0.0453], ["As", 0.6222, 0.3765, 0.044], ["As", 0.8617, 0.1054, 0.0488], ["As", 0.6196, 0.8679, 0.0463], ["As", 0.8755, 0.6192, 0.04], ["In", 0.0141, 0.2124, 0.0133], ["In", 0.2362, 0.0156, 0.9873], ["In", 0.9934, 0.7499, 0.9921], ["In", 0.2903, 0.4567, 0.0069], ["In", 0.5075, 0.2376, 0.997], ["In", 0.7633, 0.9652, 0.9975], ["In", 0.4579, 0.7841, 0.0015], ["In", 0.7301, 0.5098, 0.9948], ["O", 0.578, 0.3396, 0.7625], ["O", 0.6594, 0.1877, 0.971], ["O", 0.3435, 0.4725, 0.5622], ["Zr", 0.927, 0.8874, 0.668], ["Zr", 0.5903, 0.7699, 0.7789], ["Zr", 0.1413, 0.9971, 0.8748], ["O", 0.2852, 0.4207, 0.6833], ["O", 0.9851, 0.7207, 0.7805], ["O", 0.6927, 0.6005, 0.5528], ["O", 0.7013, 0.6748, 0.7317], ["Zr", 0.6737, 0.1003, 0.6226], ["Zr", 0.3373, 0.6897, 0.7786], ["O", 0.4389, 0.2367, 0.547], ["Zr", 0.8856, 0.1815, 0.55], ["O", 0.9036, 0.0477, 0.5157], ["O", 0.7372, 0.0749, 0.5674], ["O", 0.7308, 0.8646, 0.8912], ["O", 0.4334, 0.381, 0.622], ["O", 0.7473, 0.7496, 0.8007], ["O", 0.2389, 0.2822, 0.6193], ["Zr", 0.8026, 0.6865, 0.5936], ["O", 0.7341, 0.238, 0.6527], ["O", 0.0991, 0.5893, 0.7136], ["Zr", 0.3965, 0.234, 0.6494], ["Zr", 0.016, 0.0091, 0.7726], ["Zr", 0.5549, 0.2827, 0.8227], ["O", 0.0754, 0.6585, 0.9505], ["O", 0.066, 0.9075, 0.7291], ["Zr", 0.782, 0.8882, 0.8328], ["O", 0.7985, 0.8833, 0.7124], ["O", 0.8449, 0.0308, 0.8597], ["O", 0.6786, 0.4254, 0.6854], ["Zr", 0.9418, 0.4512, 0.8597], ["O", 0.6447, 0.6488, 0.4722], ["Zr", 0.2525, 0.432, 0.8171], ["O", 0.9534, 0.7467, 0.702], ["Zr", 0.3727, 0.1287, 0.8981], ["O", 0.2663, 0.2446, 0.9198], ["O", 0.2953, 0.6171, 0.6332], ["O", 0.8301, 0.273, 0.7257], ["O", 0.4959, 0.655, 0.8041], ["O", 0.2321, 0.4604, 0.9503], ["O", 0.6222, 0.9609, 0.6429], ["Zr", 0.659, 0.2736, 0.7159], ["Zr", 0.9041, 0.1831, 0.6731], ["O", 0.8924, 0.3629, 0.8108], ["O", 0.316, 0.8679, 0.6447], ["O", 0.8632, 0.8446, 0.9666], ["O", 0.3522, 0.429, 0.4755], ["O", 0.6636, 0.0706, 0.4845], ["Zr", 0.7449, 0.445, 0.534], ["Zr", 0.2918, 0.5417, 0.5106], ["O", 0.1858, 0.7448, 0.7905], ["O", 0.1072, 0.4499, 0.6069], ["O", 0.7029, 0.1808, 0.8921], ["Zr", 0.4553, 0.9608, 0.8274], ["Zr", 0.367, 0.3868, 0.9152], ["O", 0.1295, 0.4922, 0.521], ["O", 0.5238, 0.6913, 0.6599], ["Zr", 0.3004, 0.1799, 0.7954], ["O", 0.946, 0.6384, 0.5743], ["O", 0.4151, 0.3703, 0.9748], ["O", 0.2978, 0.6588, 0.9082], ["O", 0.07, 0.9293, 0.6434], ["O", 0.8495, 0.4384, 0.5807], ["O", 0.9264, 0.3427, 0.6476], ["Zr", 0.1517, 0.5642, 0.9125], ["Zr", 0.0663, 0.2827, 0.6129], ["O", 0.7223, 0.4067, 0.9429], ["Zr", 0.3248, 0.1201, 0.5374], ["O", 0.4781, 0.7563, 0.9397], ["O", 0.0407, 0.9551, 0.9203], ["O", 0.6308, 0.4007, 0.852], ["O", 0.4476, 0.2696, 0.8771], ["O", 0.3988, 0.3484, 0.7995], ["O", 0.6134, 0.9082, 0.8154], ["O", 0.4401, 0.637, 0.5111], ["O", 0.2849, 0.7243, 0.72], ["O", 0.7831, 0.2805, 0.5157], ["O", 0.9235, 0.8204, 0.8617], ["Zr", 0.6185, 0.0675, 0.9266], ["Zr", 0.0625, 0.7576, 0.837], ["O", 0.6079, 0.6654, 0.8783], ["Zr", 0.4268, 0.3966, 0.7377], ["O", 0.9462, 0.1549, 0.7997], ["Zr", 0.2165, 0.9923, 0.6366], ["O", 0.2982, 0.0491, 0.846], ["O", 0.6408, 0.1121, 0.7136], ["O", 0.5169, 0.1582, 0.6229], ["O", 0.8054, 0.0584, 0.9434], ["Zr", 0.0969, 0.2563, 0.9235], ["O", 0.8479, 0.8102, 0.6274], ["O", 0.8985, 0.4908, 0.5071], ["O", 0.9928, 0.1289, 0.7256], ["O", 0.685, 0.6264, 0.9524], ["O", 0.109, 0.4243, 0.7856], ["O", 0.6926, 0.1993, 0.8104], ["O", 0.2257, 0.1961, 0.5023], ["O", 0.5639, 0.8557, 0.7294], ["Zr", 0.6641, 0.5075, 0.8946], ["Zr", 0.6576, 0.9568, 0.6998], ["O", 0.4673, 0.1255, 0.9476], ["O", 0.0804, 0.9417, 0.8224], ["O", 0.481, 0.5054, 0.8992], ["O", 0.7431, 0.5785, 0.6374], ["O", 0.3124, 0.5996, 0.8293], ["O", 0.2811, 0.2718, 0.7412], ["O", 0.2187, 0.2709, 0.8302], ["O", 0.3947, 0.0097, 0.5055], ["Zr", 0.3143, 0.8215, 0.9168], ["O", 0.5806, 0.4333, 0.5144], ["Zr", 0.6388, 0.7656, 0.9266], ["O", 0.0566, 0.5983, 0.8594], ["O", 0.0706, 0.3201, 0.7177], ["O", 0.6541, 0.3758, 0.586], ["Zr", 0.8238, 0.1916, 0.843], ["O", 0.4153, 0.8196, 0.8688], ["O", 0.5095, 0.0293, 0.8811], ["O", 0.0099, 0.2979, 0.5555], ["O", 0.4848, 0.2846, 0.6961], ["O", 0.2685, 0.9988, 0.9209], ["O", 0.9475, 0.2667, 0.9593], ["O", 0.4972, 0.5341, 0.7194], ["O", 0.8751, 0.3023, 0.8851], ["O", 0.2848, 0.1117, 0.6743], ["O", 0.2452, 0.0519, 0.5839], ["O", 0.0748, 0.1655, 0.6575], ["Zr", 0.2764, 0.4569, 0.6222], ["Zr", 0.9578, 0.2867, 0.764], ["Zr", 0.0017, 0.4903, 0.5598], ["Zr", 0.3656, 0.726, 0.6662], ["O", 0.2606, 0.4512, 0.8766], ["Zr", 0.1035, 0.7428, 0.7351], ["O", 0.0744, 0.1492, 0.8833], ["O", 0.3017, 0.5089, 0.7604], ["O", 0.7262, 0.8065, 0.5554], ["Zr", 0.8867, 0.9331, 0.9133], ["Zr", 0.7678, 0.4023, 0.6335], ["O", 0.8187, 0.5347, 0.8768], ["O", 0.1752, 0.8236, 0.8782], ["Zr", 0.163, 0.1765, 0.712], ["Zr", 0.7906, 0.2525, 0.9375], ["O", 0.1312, 0.1505, 0.9745], ["O", 0.1775, 0.0953, 0.7651], ["Zr", 0.1684, 0.4552, 0.7268], ["O", 0.4149, 0.8418, 0.7875], ["O", 0.8748, 0.9181, 0.7824], ["O", 0.8267, 0.0397, 0.6625], ["Zr", 0.4924, 0.3753, 0.5646], ["O", 0.3206, 0.8613, 0.9774], ["O", 0.4593, 0.1222, 0.8041], ["O", 0.9227, 0.1664, 0.6063], ["O", 0.5939, 0.8691, 0.5035], ["Zr", 0.6267, 0.5912, 0.6883], ["Zr", 0.7382, 0.9498, 0.5233], ["O", 0.055, 0.4149, 0.9031], ["Zr", 0.4362, 0.6433, 0.8676], ["O", 0.1816, 0.6358, 0.4737], ["Zr", 0.5935, 0.7104, 0.5225], ["Zr", 0.8451, 0.762, 0.7494], ["O", 0.6275, 0.9228, 0.9568], ["O", 0.8286, 0.8723, 0.4782]]}, "definitions": "The barrier for holes is the channel's valence edge less the insulator's, and that for electrons is the insulator's conduction edge less the channel's. By our own rule, the glass's valence edge passes over one filled level for every 20 anions, which in oxides usually puts it 0.2 to 0.7 eV under the highest, and with nitrogen can put it further. Its conduction edge passes over up to as many empty levels that are spread over fewer than ten atoms.", "run_times": ["r²SCAN and HSE06 on the channel's crystal in our DFT code (8 atoms): 52 s on 16 vCPUs (AMD EPYC).", "melt, quench and vibrations of the glass with PET-MAD, 6 runs (99 atoms): 888 to 1,535 s each on 4 vCPUs (AMD EPYC, Intel Xeon).", "r²SCAN relaxation of the glass in our DFT code, 6 runs (99 atoms): 70 to 394 s each on 16 vCPUs (AMD EPYC, Intel Xeon).", "levels of the glass in our DFT code, once with HSE06 and twice with dielectric-dependent PBE0, 6 runs (99 atoms): 195 to 486 s each on 16 vCPUs (AMD EPYC, Intel Xeon).", "melt and quench of the insulator on the channel with PET-MAD, 10 runs (250 atoms): 930 to 10,585 s each on 16 vCPUs (AMD EPYC, Intel Xeon).", "r²SCAN relaxation of the stack in our DFT code, 10 runs (250 atoms): 260 to 533 s each on 16 vCPUs (AMD EPYC, Intel Xeon)."]}